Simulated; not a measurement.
{"formula": "Cs3K2AuBi2", "space_group": "R-3m", "property": "refractive index and optical absorption", "method": {"name": "r²SCAN with spin–orbit coupling, by independent particles, with the shift that would give HSE06's gap without the coupling, and without excitons, local fields or phonons", "program": "dft", "known_error": "In our tests it missed 15 measured gaps of compounds of Tl, Pb or Bi by 0.4 eV on average, mostly too low, and eight refractive indices were 4% too high."}, "notes": ["Each transition is smeared by 0.1 eV, which limits how well an onset is placed.", "The remaining notes are on the crystal's structure and ground state.", "Without spin–orbit coupling, the gap in r²SCAN+rVV10 of a compound of Pb, Bi or Po can be far wider than the real one, as it is in PbTe and Bi₂Te₃.", "With spin–orbit coupling a gap in r²SCAN+rVV10 is usually too narrow, so it needn't be nearer the real one than the gap without."], "structure": {"cell": {"a": 6.249, "c": 29.63}, "sites": [["Cs", "3a", 0, 0, 0], ["Cs", "6c", 0, 0, 0.1391], ["K", "6c", 0, 0, 0.2846], ["Au", "3b", 0, 0, 0.5], ["Bi", "6c", 0, 0, 0.4072]], "relaxed_in": "r²SCAN+rVV10", "starting_structure": "a guess, made by putting other elements into another crystal's structure, and relaxing or resizing it with learned potentials"}, "values": {"refractive_index_at_long_wavelengths": 2.82, "electronic_permittivity": 7.95, "refractive_index_at_589_nm": 3.4, "refractive_index_at_589_nm_by_polarisation": {"across c": 3.07, "along c": 4.01}, "birefringence_at_long_wavelengths": 0.602, "birefringence_at_589_nm": 0.943, "abbe_number": null, "onset_of_direct_absorption_at_1_per_μm_eV": 1.25, "onset_above_band_gap_eV": 0.56, "onset_of_direct_absorption_at_10_per_μm_eV": 1.68, "direct_absorption_at_589_nm_per_μm": 25, "efficiency_of_an_ideal_solar_cell_0.5_μm_thick_by_direct_absorption_percent": 14.1}, "ground_state": {"method": "r²SCAN+rVV10", "program": "dft", "energy_above_hull_meV_per_atom": 0, "magnetic_order": "none"}, "notes_on_the_results": {"notes": ["Every transition is moved up by 0.10 eV, which without the coupling would make the least direct gap 1.53 eV, as in HSE06. The coupling narrows r²SCAN's least direct gap by 0.35 eV, to 1.08 eV, which the shift makes 1.18 eV. It narrows r²SCAN's band gap by 0.43 eV, and the same change turns the 1.12 eV in HSE06 into 0.69 eV.", "Some polarisation reaches 1 per μm at 1.22 eV, and at 1.34 eV all of them do, a spread of 0.13 eV. By axis, it is first reached at 1.22 eV across c and 1.34 eV along c.", "Up to 8 eV, the mean ε₂, smoothed by 0.1 eV, has a peak of 13 at 2.7 eV.", "Light of 589 nm lies above the direct gap, so the index there is the real part of a complex one, which we haven't tested and which can change fast with the wavelength. The mean index doesn't rise from 656 nm to 486, where it is 3.48 and 3.34, so it has no Abbe number.", "Sunlight (AM1.5G) offers 60.9 mA/cm² above the band gap of 0.69 eV, of which a film 500 nm thick on a mirror, with no reflection at its front, absorbs 38.1 by direct transitions. With only the radiative loss of a perfect absorber with that gap, a film's efficiency would be 14.1%. With so indirect a gap a real film also absorbs with a phonon's help, as silicon does, and could be far more efficient.", "Without the coupling, by the same functional and shift, absorption would reach 1 per μm at 1.63 eV, which is 0.51 eV above its band gap of 1.12 eV; at 589 nm the absorption would be 22 per μm and the index 3.83; a film's efficiency would be 18.9%."]}, "run_times": {"this_property": ["r²SCAN single point, 2 runs (8 atoms): 5 s (32 k-points) and 6 s (108 k-points) on 4 vCPUs (AMD EPYC).", "r²SCAN single point with band energies, 2 runs (8 atoms, 32 k-points): 5 s (bands at 6 k-points) and 8 s (bands at 40 k-points) on 4 vCPUs (AMD EPYC).", "HSE06 single point with band energies (8 atoms, 49 k-points, bands at 3 k-points): 39 s on 16 vCPUs (Intel Xeon).", "r²SCAN+SOC single point with band energies (8 atoms, 32 k-points, with a search for the band edges over many further k-points): 13 s on 16 vCPUs (Intel Xeon).", "r²SCAN+SOC single point with independent-particle optics (8 atoms, 108 k-points, 2,916-point k-mesh for the optics, 206 bands): 10 min on 16 vCPUs (Intel Xeon).", "r²SCAN single point with independent-particle optics (8 atoms, 108 k-points, 2,916-point k-mesh for the optics, 103 bands): 48 s on 16 vCPUs (Intel Xeon).", "r²SCAN single point with independent-particle optics (8 atoms, 49 k-points, 103 bands, k·p interpolation between the k-points): 18 s on 4 vCPUs (AMD EPYC).", "Together these used 3.2 vCPU-hours."]}}